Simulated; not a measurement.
{"formula": "C17H15BrO4", "space_group": "Pc", "property": "relaxed structure and formation energy", "method": {"name": "r²SCAN+rVV10", "program": "dft", "known_error": "On molecular and organic crystals with hydrogen in our tests, none with a Hubbard U, it put 14 formation energies 0.1 eV per atom below their measured enthalpies, and made volumes 5% too small, on average. Its competing phases and elements may have used any of our builds. Put on one zero, their energies agreed within 0.13 meV per atom in nine of ten, but about one magnetic run in fifty ended in another state."}, "notes": ["The hull is built from a list of measured and predicted phases of these elements, in the same method. Most of those were relaxed by a learned potential and then loosely by DFT, which in a few left the potential's cell as it was.", "The formation energy leaves out zero-point energy, which matters with so much hydrogen.", "The cohesive energy is relative to free atoms, and not to free molecules.", "An organic compound can lie far above the hull and still keep, since its bonds change only over high barriers.", "The groups are judged by their atoms' distances, and leave out bonds to metals.", "A label such as C1 counts that element's sites, in the structure's order.", "The formation energy is relative to graphite, H₂ molecules, O₂ molecules and solid Br₂.", "Our list of phases has no other structure of this formula, so none was compared.", "In a crystal of molecules, the gap in r²SCAN+rVV10 was typically 35 to 45% narrower than by G₀W₀ in our tests."], "structure": {"cell": {"a": 7.903, "b": 6.391, "c": 15.902, "beta": 114.22}, "sites": [["C", "2a", 0, 0.0015, 0], ["C", "2a", 0.0226, 0.0314, 0.1622], ["C", "2a", 0.0487, 0.1014, 0.4363], ["C", "2a", 0.0666, 0.0721, 0.5907], ["C", "2a", 0.1623, 0.2775, 0.4622], ["C", "2a", 0.1817, 0.248, 0.6167], ["C", "2a", 0.2278, 0.3517, 0.5524], ["C", "2a", 0.4577, 0.2677, 0.9195], ["C", "2a", 0.4575, 0.2918, 0.2719], ["C", "2a", 0.5433, 0.4452, 0.8881], ["C", "2a", 0.6274, 0.3518, 0.258], ["C", "2a", 0.649, 0.4002, 0.464], ["C", "2a", 0.6919, 0.2372, 0.2025], ["C", "2a", 0.7259, 0.4688, 0.8013], ["C", "2a", 0.8467, 0.3001, 0.1889], ["C", "2a", 0.882, 0.4057, 0.7884], ["C", "2a", 0.9414, 0.4791, 0.232], ["H", "2a", -0.0008, 0.047, 0.3658], ["H", "2a", 0.0639, 0.4746, 0.7226], ["H", "2a", 0.1995, 0.3547, 0.4115], ["H", "2a", 0.239, 0.2984, 0.688], ["H", "2a", 0.3182, 0.4875, 0.5732], ["H", "2a", 0.3417, 0.2611, 0.2057], ["H", "2a", 0.3704, 0.3287, 0.9521], ["H", "2a", 0.3722, 0.1718, 0.8606], ["H", "2a", 0.4799, 0.1479, 0.3129], ["H", "2a", 0.5668, 0.1725, 0.9697], ["H", "2a", 0.553, 0.3184, 0.4861], ["H", "2a", 0.7232, 0.2851, 0.4414], ["H", "2a", 0.7506, 0.4839, 0.5227], ["H", "2a", 0.9109, 0.1378, 0.9794], ["H", "2a", 0.9562, 0.2665, 0.8224], ["O", "2a", 0.0861, 0.0164, 0.7428], ["O", "2a", 0.3985, 0.459, 0.3126], ["O", "2a", 0.6717, 0.3478, 0.856], ["O", "2a", 0.9005, 0.1932, 0.1276], ["Br", "2a", 0.5646, 0.0091, 0.6452]], "relaxed_in": "r²SCAN+rVV10", "before_relaxation": {"source": "a measured one from the Crystallography Open Database", "space_group": "Pc", "cell": {"a": 8.021, "b": 6.602, "c": 16.022, "beta": 114.29}, "sites": [["C", "2a", 0, 0.0101, 0], ["C", "2a", 0.0202, 0.0345, 0.1608], ["C", "2a", 0.0488, 0.0866, 0.4366], ["C", "2a", 0.0637, 0.0642, 0.5889], ["C", "2a", 0.1586, 0.257, 0.4611], ["C", "2a", 0.1758, 0.2333, 0.6139], ["C", "2a", 0.2218, 0.3316, 0.5498], ["C", "2a", 0.4571, 0.2817, 0.913], ["C", "2a", 0.462, 0.2888, 0.2683], ["C", "2a", 0.5455, 0.452, 0.8825], ["C", "2a", 0.6299, 0.3485, 0.2545], ["C", "2a", 0.6513, 0.4024, 0.4594], ["C", "2a", 0.6961, 0.2373, 0.2004], ["C", "2a", 0.7261, 0.4781, 0.7966], ["C", "2a", 0.8482, 0.2977, 0.1878], ["C", "2a", 0.8795, 0.4157, 0.7839], ["C", "2a", 0.9446, 0.4707, 0.2281], ["H", "2a", 0.0066, 0.0355, 0.3759], ["H", "2a", 0.0494, 0.4883, 0.719], ["H", "2a", 0.1909, 0.3231, 0.4172], ["H", "2a", 0.2212, 0.2821, 0.675], ["H", "2a", 0.2962, 0.4495, 0.5665], ["H", "2a", 0.3628, 0.2519, 0.2086], ["H", "2a", 0.3711, 0.3384, 0.936], ["H", "2a", 0.3913, 0.1922, 0.861], ["H", "2a", 0.4895, 0.169, 0.3089], ["H", "2a", 0.5517, 0.2042, 0.9618], ["H", "2a", 0.5683, 0.3416, 0.4833], ["H", "2a", 0.7054, 0.2955, 0.436], ["H", "2a", 0.7486, 0.476, 0.5086], ["H", "2a", 0.9236, 0.1264, 0.9829], ["H", "2a", 0.9416, 0.2955, 0.8129], ["O", "2a", 0.0789, 0.013, 0.7393], ["O", "2a", 0.4034, 0.4519, 0.308], ["O", "2a", 0.67, 0.3569, 0.8506], ["O", "2a", 0.9021, 0.1942, 0.1261], ["Br", "2a", 0.5703, 0.0013, 0.6429]]}}, "values": {"formation_energy_eV_per_atom": -0.208, "energy_above_hull_meV_per_atom": 222, "cohesive_energy_eV_per_atom": 5.05, "band_gap_eV": 3.12, "gap_is_direct": true, "least_direct_gap_eV": 3.12, "density_g_per_cm3": 1.65, "volume_Å3_per_atom": 9.9, "magnetic_order": "none", "covalent_groups_of_non_metals_per_formula_unit": {"C17H15BrO4": 1}, "dimensions_of_bonding": 0, "is_polar": true, "nearest_neighbours_Å": {"C–H": 1.08, "C–O": 1.21, "C–C": 1.38, "C–Br": 1.89}, "neighbours": {"C1, C3, C5, C6, C7, C16 and C17": "1 H at 1.08 to 1.09 Å and 2 C at 1.38 to 1.40 Å (C–C–C 120°)", "C2": "2 O at 1.21 and 1.37 Å and 1 C at 1.48 Å", "C4 and C11": "3 C at 1.39 to 1.50 Å", "C8 and C12": "3 H at 1.09 Å and 1 C at 1.51 to 1.52 Å", "C9": "2 H at 1.09 and 1.10 Å (107° apart), 1 O at 1.42 Å and 1 C at 1.50 Å (O–C–C 111°)", "C10": "2 O at 1.41 and 1.45 Å and 2 C at 1.51 and 1.52 Å", "C13": "2 C at 1.39 Å (121° apart) and 1 Br at 1.89 Å", "C14 and C15": "1 O at 1.36 to 1.39 Å and 2 C at 1.39 to 1.40 Å", "H1, H2, H3, H4, H5, H6, H7, H8, H9, H10, H11, H12, H13, H14 and H15": "1 C at 1.08 to 1.10 Å", "O1": "1 C at 1.21 Å", "O2, O3 and O4": "2 C at 1.36 to 1.45 Å (114 to 117° apart)", "Br": "1 C at 1.89 Å"}, "lowest_mixture_of_other_formulas": [{"formula": "C", "share_of_atoms": 0.419}, {"formula": "(H3O)Br·3H2O", "space_group": "P2_1", "share_of_atoms": 0.378, "formation_energy_eV_per_atom": -0.999, "structure_is_from": "the Materials Project"}, {"formula": "CH4", "space_group": "I-43m", "share_of_atoms": 0.203, "formation_energy_eV_per_atom": -0.258, "structure_is_from": "the Materials Project"}], "energy_above_that_mixture_meV_per_atom": 222}, "measured": ["Measured at 173 K: a = 8.021 Å, b = 6.602 Å, c = 16.022 Å and β = 114.29° (Carr et al., Chemical communications (Cambridge, England), 2010; COD 7105295). The relaxed volume is 5.3% smaller. In the measured cell, the relaxed fractional coordinates put every atom but H within 0.15 Å of its measured place, and every H within 0.30 Å. A measured place of H is often rough, above all where it was found with X-rays, which hardly see H and put it too near the atom that it is bonded to."], "notes_on_the_results": {"notes": ["DFT reaches this structure both by itself and after a learned potential has taken the relaxation's first steps. No distortion of lower symmetry was looked for, except any that an order of spins or orbitals brings, so the crystal may be unstable against one.", "Its volume ends 5% smaller than in the measured structure from which it began. The calculation leaves out thermal and zero-point expansion.", "The strongest bonds, judged by their lengths, form separate C₁₇H₁₅O₄Br groups, and the shortest contact between those is H–H at 2.03 Å. Between atoms other than H it is C–O at 3.20 Å.", "No moments survive from a start with parallel spins.", "The band gap is direct, at Γ."]}, "run_times": {"relaxation_and_ground_state": ["The learned potential PET-MAD, first guess at the structure, which DFT may not use (74 atoms): 37 s on 4 vCPUs (AMD EPYC).", "r²SCAN+rVV10 single point, 2 runs (74 atoms, spin-polarised): 37 s (12 k-points) and 45 s (18 k-points) on 16 vCPUs (Intel Xeon).", "r²SCAN+rVV10 relaxation, 3 runs (74 atoms): from 55 s (8 k-points, 15 steps) to 72 s (12 k-points, 14 steps) on 16 vCPUs (Intel Xeon), summing to 3.1 min.", "r²SCAN+rVV10 single point with band energies, 2 runs (74 atoms, 18 k-points): 44 s (bands at 18 k-points) and 68 s (bands at 45 k-points) on 16 vCPUs (Intel Xeon).", "Together these used 1.7 vCPU-hours."]}}